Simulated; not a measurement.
{"formula": "La2Pd3AuGa4", "space_group": "P-4m2", "property": "optical response and colour of a metal", "method": {"name": "r²SCAN", "program": "dft", "known_error": "In our tests on 21 metals, its reflectance near 633 nm missed the measured one by 4 percentage points in the median, but by 19 to 28 in copper, TiN and AuAl₂, and in an earlier test by 38 in VN."}, "notes": ["The spectrum is that of independent particles, without local fields or spin–orbit coupling. The free electrons' damping isn't calculated, but taken as 0.1 eV. The transitions between bands are smeared by 0.1 eV, and their lifetimes, which would smooth peaks and dips, are left out.", "A reflectance is a flat surface's at normal incidence, and the colour is that of its mirror reflection in daylight. They and ε are means over polarisations. The film is free-standing and has that mean ε, and the sunlight is AM1.5G. The sphere is far smaller than the wavelength, and a value for a range is a mean over photon energy.", "r²SCAN misplaces the f levels of La, so the transitions from or to them are unreliable.", "The lowest plasmon is taken as the first energy at which ε₁ rises through zero with an ε₂ under 2, or under 5 if that zero is sharp. The strongest peak of energy loss can lie far higher. Over 8 eV ε₁ often grazes zero, so the plasmon can be many eV wide, and another zero could have counted. Its energy hasn't been tested against measurement."], "values": {"unscreened_plasma_energy_of_free_electrons_eV": 4.5, "least_unscreened_plasma_energy_over_polarisations_eV": 3.29, "polarisation_of_plasmon_and_onset": "across c", "lowest_plasmon_eV": 12.33, "interband_onset_eV": null, "reflectance_percent": {"450 nm": 50, "550 nm": 59, "633 nm": 63, "650 nm": 64}, "permittivity_at_633_nm": {"ε1": -8.0, "ε2": 14}, "interband_ε2": {"0.5 eV": 95, "0.75 eV": 55, "1 eV": 34, "1.25 eV": 23, "1.5 eV": 19, "2 eV": 14, "3 eV": 5.8, "5 eV": 6.4}, "plasmonic_quality_−ε1/ε2_at_633_nm": 0.58, "colour_CIELAB": {"L*": 82, "a*": 0, "b*": 10, "C*": 10}, "sunlight_absorbed_by_an_opaque_piece_percent": 34, "daylight_through_a_10_nm_film_percent": 36, "width_of_hyperbolic_range_eV": 0.0, "absorption_of_a_small_sphere_in_water_um2_per_um3": {"400 to 700 nm": 29, "700 to 1350 nm": 4.9}, "mean_interband_ε2_from_800_to_2500_nm": 40}, "structure": {"cell": {"a": 4.433, "c": 10.143}, "sites": [["La", "2g", 0, 0.5, 0.2529], ["Pd", "1a", 0, 0, 0], ["Pd", "2g", 0, 0.5, 0.6252], ["Au", "1b", 0.5, 0.5, 0], ["Ga", "1c", 0.5, 0.5, 0.5], ["Ga", "1d", 0, 0, 0.5], ["Ga", "2g", 0, 0.5, 0.87]], "relaxed_in": "r²SCAN", "starting_structure": "a calculated one from the Alexandria database"}, "ground_state": {"method": "r²SCAN", "program": "dft", "energy_above_hull_meV_per_atom": 10, "magnetic_order": "none"}, "notes_on_the_results": {"notes": ["The free electrons' plasma energy is 4.50 eV (5.0 across c and 3.3 along c). The plasmon is given for light polarised across c, where the crystal conducts best. That polarisation's ε₁ first rises through zero at 3.15 eV, but with an ε₂ of 5.4 that is too damped to count as a plasmon. The lowest zero that is sharp, or has little loss, is the plasmon at 12.33 eV.", "Up to 8 eV, the mean ε₂ of the transitions between bands has a local peak of 8.6 at 4.3 eV. For light polarised across c, the ε₂ of the transitions between bands is already over 1 at 0.3 eV, the lowest energy that is looked at, so no onset is given. A clear window, in which it stays under 1 just above the plasmon, is looked for only where the plasmon lies under 5 eV.", "At 633 nm, depending on the polarisation, it reflects 62% across c and 66% along c, a contrast of 5 points by the unrounded values.", "Between 0.5 and 5 eV, a small sphere of it in water absorbs with its most prominent peak at 2.90 eV, where its cross-section for each volume is 50 μm² per μm³ and ε is −2.8 + 5.1i for the polarisation that absorbs most. By 5 eV that cross-section has risen further, to 68. The sphere's plasmon needs ε₁ near −3.5 and a small ε₂.", "From 4.84 eV to 5.42 eV, ε₁ is negative for one polarisation and positive for another, and that is the widest of several such stretches. But to count as hyperbolic it has to be larger in size than ε₂ in both, and no such range is 0.05 eV wide. Within that stretch it comes nearest at 5.19 eV, where ε is −0.28 + 6.2i across c and 0.31 + 6.8i along c."]}, "run_times": {"this_property": ["r²SCAN single point with independent-particle optics (10 atoms, 294 k-points, 147-point k-mesh for the optics, 175 bands, k·p interpolation between the k-points): 2.7 min on 4 vCPUs (AMD EPYC)."]}}